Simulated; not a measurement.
{"formula": "PdPt2Sn4", "space_group": "R-3m", "property": "phonon-limited electrical resistivity", "method": {"name": "Harmonic phonons and their coupling to the electrons by linear response in PBEsol, with spin–orbit coupling, and then the Boltzmann equation, whose result our own script scales to the converged plasma energy", "program": "dft", "known_error": "In our tests on 16 heavy metals it gave 0.6 to 1.3 times the measured resistivities, and typically 0.85 times."}, "notes": ["Pd and Pt are ordered here on sites with like surroundings, over which a real sample may mix them at random. The resistivity is the ordered model's. Scattering by disorder is left out, and can far outweigh the phonons', so the disordered alloy's may be many times higher.", "The mesh of phonons stands for a supercell 14 Å wide. The electrons' smearing of 0.4 eV, with which the phonons were calculated, can hide a weak charge-density wave. For the sums over the Fermi surface, the phonons and their coupling were interpolated onto a much denser mesh.", "The resistivity that is given without an axis is the inverse of the conductivity's mean over directions, the mean free path is a mean too, and the plasma energy a root mean square.", "The wire is a square one along the best of three directions at right angles, whose walls scatter every electron diffusely. Wires in other directions may differ: in our two tests on cubic metals, they gave up to 7% more in NiAl, and about twice as much in ReO₃.", "In our tests on 19 superconductors, which were without spin–orbit coupling, λ in PBEsol missed the value inferred from experiment by a factor of 1.4 on average.", "It's in PBEsol since we don't run r²SCAN's linear response with spin–orbit coupling."], "caution": "Some of these results are doubtful; see the notes after them.", "values": {"resistivity_300K_microohm_cm": 13, "resistivity_by_axis_300K_microohm_cm": {"a": 9.9, "c": 28}, "resistivity_rise_300K_percent_per_K": 0.34, "resistivity_77K_microohm_cm": 2.6, "resistivity_of_8nm_wire_along_best_of_three_axes_300K_microohm_cm": 22, "current_weighted_mean_free_path_300K_nm": 11, "drude_lifetime_300K_fs": 11, "electronic_thermal_conductivity_by_wiedemann_franz_300K_W_per_m_K": 58, "plasma_energy_eV": 5.8, "plasma_energy_by_axis_eV": {"a": 6.5, "c": 4.0}, "root_mean_square_fermi_speed_1e6_m_per_s": 0.92, "states_of_both_spins_at_fermi_level_per_eV_per_atom": 0.32, "electron_phonon_coupling_lambda": 0.37, "transport_electron_phonon_coupling": 0.36, "phonon_energy_below_which_half_of_the_transport_coupling_lies_meV": 8.6, "phonon_energy_below_which_half_of_the_resistivity_at_77K_lies_meV": 8.1}, "structure": {"cell": {"a": 4.296, "c": 27.89}, "sites": [["Pd", "3a", 0, 0, 0], ["Pt", "6c", 0, 0, 0.0984], ["Sn", "6c", 0, 0, 0.2001], ["Sn", "6c", 0, 0, 0.3808]], "relaxed_in": "r²SCAN", "starting_structure": "a calculated one from the Alexandria database"}, "ground_state": {"method": "r²SCAN", "program": "dft", "energy_above_hull_meV_per_atom": 7, "magnetic_order": "none"}, "notes_on_the_results": {"notes": ["The values aren't for the structure given, but for the one to which it relaxes again in PBEsol without spin–orbit coupling, where its volume is 1.4% smaller.", "In μΩ cm, the resistivity is 1207 times the transport coupling, λ_tr, over the square of the plasma energy in eV, times 0.98 for how fully 300 K excites the phonons, and times 0.99 for the rest: the current favours the states that scatter least, and the bands change within kT of the Fermi level. The rise with temperature and the value at 77 K are by Ziman's formula, which at 77 K lay 10 to 80% above the full Boltzmann equation in our tests.", "The mean free path isn't scaled to the converged plasma energy, and its convergence with the mesh for the Fermi surface wasn't checked. With an eighth of the points on the mesh for the Fermi surface, the resistivity comes out within 1%, and changes by up to 2% along single directions, and the wire's differs by under 1%. The full mesh's density of states is within 3% of the converged one. The phonons' own mesh wasn't refined. At q = (0, 0, 1.5) and q = (0.5, 0, 0.5) in the reciprocal axes of the cell that is given, where a distortion would double the primitive cell, the phonons are merely interpolated, so an instability there could be missed."]}, "run_times": {"this_property": ["PBEsol single point, 2 runs (7 atoms): 3 s (81 k-points) and 7 s (722 k-points) on 4 vCPUs (Intel Xeon).", "PBEsol relaxation (7 atoms, 338 k-points, 5 steps): 13 s on 4 vCPUs (Intel Xeon).", "PBEsol+SOC DFPT electron–phonon coupling with its ground state, Boltzmann resistivity and Eliashberg equations (7 atoms, 128 k-points, 16-point q-mesh, 3,456-point fine k- and q-mesh): 27 min on 60 vCPUs (Intel Xeon).", "Together these used 27 vCPU-hours."]}}